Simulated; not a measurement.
{"formula": "AgGaTeS", "space_group": "Cc", "property": "Seebeck coefficient against doping and temperature", "of": {"carriers": "holes"}, "method": {"name": "Boltzmann equation at a constant relaxation time, on r²SCAN's bands with spin–orbit coupling and without rVV10", "program": "The DFT code and BoltzTraP2 26.3.1"}, "notes": ["BoltzTraP2 interpolated the bands from 341 k-points that symmetry leaves distinct, and misses further points near the edges by about 1 meV.", "Each mass is that of one parabolic band with as many holes and the same conductivity or Seebeck coefficient.", "The values without an axis are for grains of all orientations side by side. In so low a symmetry the axes are the conductivity's principal ones, which are found anew at each doping and temperature.", "While one sign of carrier conducts, the coefficient depends on how the relaxation time changes with energy, and not on its length. The second set of values has scattering in proportion to the density of states, which in doped crystals missed measurements by more, nearly always falling short, and sometimes had the wrong sign.", "Doping only moves the Fermi level in the static crystal's bands, which is crude at 10²¹ per cm³. Phonon drag and polarons are left out, and whether the crystal can be so doped or so heated isn't calculated.", "The remaining notes are on the crystal's structure and ground state.", "r²SCAN+rVV10 puts Cu's and Ag's filled d levels too high, so such a compound's gap is typically 0.6 to 1.1 eV too narrow, and can close."], "caution": "Some of these results are doubtful; see the notes after them.", "values": {"net_doping_per_cm3": [1e+18, 1e+19, 1e+20, 1e+21], "seebeck_coefficient_microvolt_per_K": {"300 K": [397, 213, 96, 74], "600 K": [556, 363, 205, 113], "900 K": [656, 471, 287, 143]}, "seebeck_coefficient_with_scattering_by_density_of_states_microvolt_per_K": {"300 K": [318, 134, 14, -23], "600 K": [434, 240, 72, -20], "900 K": [414, 328, 143, 9]}, "seebeck_coefficient_by_axis_microvolt_per_K": {"best conducting": {"300 K": [390, 205, 83, 68], "600 K": [528, 334, 171, 110], "900 K": [622, 434, 250, 144]}, "second": {"300 K": [414, 230, 112, 83], "600 K": [579, 386, 222, 117], "900 K": [668, 485, 339, 140]}, "third": {"300 K": [404, 222, 118, 72], "600 K": [609, 418, 266, 112], "900 K": [707, 526, 298, 144]}}, "conductivity_over_relaxation_time_1e18_per_ohm_m_s": {"300 K": [0.063, 0.59, 4.3, 24], "600 K": [0.041, 0.4, 3.3, 20], "900 K": [0.026, 0.26, 2.4, 17]}, "conductivity_over_relaxation_time_by_axis_1e18_per_ohm_m_s": {"best conducting": {"300 K": [0.12, 1.1, 7.4, 26], "600 K": [0.069, 0.67, 5.2, 23], "900 K": [0.038, 0.37, 3.3, 19]}, "second": {"300 K": [0.038, 0.37, 3.2, 23], "600 K": [0.029, 0.29, 2.6, 20], "900 K": [0.021, 0.2, 1.9, 16]}, "third": {"300 K": [0.029, 0.28, 2.2, 21], "600 K": [0.024, 0.23, 2.2, 17], "900 K": [0.02, 0.2, 1.9, 14]}}, "undoped_seebeck_coefficient_microvolt_per_K": {"600 K": -574, "900 K": -446}, "undoped_seebeck_coefficient_with_scattering_by_density_of_states_microvolt_per_K": {"600 K": -883, "900 K": -594}, "undoped_seebeck_coefficient_by_axis_microvolt_per_K": {"best conducting": {"600 K": -389, "900 K": -396}, "second": {"600 K": -731, "900 K": -475}, "third": {"600 K": -653, "900 K": -477}}, "undoped_conductivity_over_relaxation_time_1e18_per_ohm_m_s": {"600 K": 9.1e-05, "900 K": 0.0062}, "undoped_conductivity_over_relaxation_time_by_axis_1e18_per_ohm_m_s": {"best conducting": {"600 K": 0.00011, "900 K": 0.0069}, "second": {"600 K": 8.5e-05, "900 K": 0.0061}, "third": {"600 K": 8e-05, "900 K": 0.0056}}, "undoped_carriers_of_each_sign_per_cm3": {"600 K": 420000000000000.0, "900 K": 3.4e+16}, "fermi_level_below_the_valence_band_top_eV": {"300 K": [-0.05, 0.01, 0.12, 0.28], "600 K": [-0.19, -0.07, 0.07, 0.25], "900 K": [-0.38, -0.2, -0.01, 0.2]}, "conductivity_mass_in_electron_masses": {"300 K": [0.45, 0.48, 0.66, 1.2], "600 K": [0.69, 0.71, 0.85, 1.4], "900 K": [1.1, 1.1, 1.2, 1.7]}, "seebeck_mass_in_electron_masses": {"300 K": [0.47, 0.5, 0.74, 2.6], "600 K": [0.81, 0.84, 1.1, 2.1], "900 K": [1.3, 1.3, 1.4, 1.9]}, "highest_power_factor_over_relaxation_time_1e10_W_per_m_K2_s": {"300 K": 13, "600 K": 26, "900 K": 34}, "doping_at_that_power_factor_per_cm3": {"300 K": 1e+21, "600 K": 9e+20, "900 K": 9e+20}, "seebeck_coefficient_at_that_power_factor_microvolt_per_K": {"300 K": 74, "600 K": 116, "900 K": 152}, "with_a_coefficient_of_at_least_100_microvolt_per_K": {"highest_power_factor_over_relaxation_time_1e10_W_per_m_K2_s": {"300 K": 3.8}, "doping_at_that_power_factor_per_cm3": {"300 K": 9e+19}, "seebeck_coefficient_at_that_power_factor_microvolt_per_K": {"300 K": 100}}, "gap_of_these_bands_eV": 1.06}, "structure": {"cell": {"a": 8.519, "b": 8.545, "c": 6.87, "beta": 125.84}, "sites": [["Ag", "4a", 0, 0.152, 0], ["Ga", "4a", 0.0377, 0.3894, 0.5004], ["Te", "4a", 0.1611, 0.1314, 0.7473], ["S", "4a", 0.1377, 0.3969, 0.253]], "relaxed_in": "r²SCAN+rVV10", "starting_structure": "a calculated one, made by putting other elements into a structure from the Materials Project or the Crystallography Open Database and relaxing it with the learned potential PET-OMat"}, "ground_state": {"method": "r²SCAN+rVV10", "program": "dft", "energy_above_hull_meV_per_atom": 27, "magnetic_order": "none"}, "notes_on_the_results": {"notes": ["The undoped crystal's own electrons and holes change the coefficient by 10 μV/K or more up to 10¹⁸ per cm³ at 900 K, and the second set's often at heavier doping and lower temperature too. Those values hang on the gap, and on giving electrons and holes the same relaxation time. r²SCAN usually makes a gap too narrow. HSE06 gives these bands a gap of 1.58 eV.", "The bands have a gap of 1.06 eV, against a gap of 1.11 eV without spin–orbit coupling.", "Within 0.3 eV of their top, the valence bands have maxima at Γ (one valley) and at the zone-boundary point k = (0, 1, 0) (one valley, with one spin, 0.28 eV lower). Here k is in the reciprocal axes of the conventional cell. Valleys with a barrier of under 15 meV between them count as one. Where the coupling parts the spins, a valley that is named for a point may lie beside it.", "The undoped values hang on the gap, and the coefficient above all on the assumption that electrons and holes have the same relaxation time. At 600 and 900 K they hold only for a perfect crystal, since a real one's defects can outnumber so few carriers. At 600 K the coefficient can be tens of μV/K off, since the sums count no state over 18 kT from the Fermi level. At 300 K the gap is too wide for the sums to give them.", "The highest power factor is sought among the dopings of 10¹⁷ to 10²¹ per cm³ that give the coefficient the carriers' own sign, and leave the Fermi level within 0.5 eV of the gap. At 300 K it is still rising at one of those limits. At 300 K its coefficient is under 100 μV/K in size, so the carriers' own conduction of heat would leave a poor thermoelectric."], "on_the_method": {"known_error": "In our only tests with gaps over 1 eV in r²SCAN, on three oxides and TiCoSb, whose gaps reach 2.2 eV, it fell short of all 14 measured coefficients, typically by a third."}}, "run_times": {"this_property": ["r²SCAN single point, 2 runs (8 atoms): 10 s (48 k-points) and 19 s (200 k-points) on 4 vCPUs (AMD EPYC).", "r²SCAN single point with band energies, 2 runs (8 atoms, 48 k-points): 12 s (bands at 5 k-points) and 28 s (bands at 116 k-points) on 4 vCPUs (AMD EPYC).", "r²SCAN+SOC single point with band energies, 4 runs (8 atoms, 48 k-points): from 20 s (bands at 51 k-points) to 47 s (bands at 135 k-points) on 16 vCPUs, summing to 2.1 min.", "BoltzTraP2, band interpolation and Boltzmann transport (8 atoms, 12 bands, 341 irreducible k-points): 18 s on 4 vCPUs (Intel Xeon).", "BoltzTraP2, band interpolation and search for valleys (8 atoms, 12 bands, 341 irreducible k-points): 14 s on 4 vCPUs (Intel Xeon).", "Together these used 41 vCPU-minutes."]}}